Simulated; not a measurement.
{"formula": "MoO(AsO4)", "space_group": "P4/n", "property": "electric field gradients and quadrupole couplings", "method": {"name": "r²SCAN+U+rVV10 (U = 2.7 eV on Mo)", "program": "dft", "known_error": "In our tests on 74 crystals, none a known magnet or with a U, 83 quadrupole couplings lay typically 10% from the measured ones, but small ones can be far off, and in four salts with nearly degenerate d orbitals Fe's Mössbauer splittings were mostly 1.6 to 3 times too large."}, "notes": ["The gradients are for atoms at rest. Vzz is the tensor's principal value of largest size. A coupling is the size of eQVzz/h, for the isotope's tabulated quadrupole moment Q (Stone, IAEA, INDC(NDS)-0833, 2021). A site's number counts its element's sites in the structure's order.", "The gradients are those of the magnetic state, whose order, uneven filling of the orbitals or slight distortion can give a site a gradient or an asymmetry that the structure's symmetry forbids. Where it makes a site's atoms differ, the largest is given. An NQR line leaves out the hyperfine field of that order, which would split it.", "The remaining notes are on the crystal's structure and ground state.", "r²SCAN+U+rVV10 can choose the wrong magnetic order, or give one to a crystal that really has none.", "A U can give moments to a compound with one d electron that really has none, as it does the metal SrVO₃, and VO₂, whose ions really pair."], "caution": "The crystal's structure or ground state is in some doubt; see the notes after the results.", "values": {"sites": {"Mo": {"Vzz_1e21_V_per_m2": 19.3, "asymmetry": 0.0, "isotope": "95Mo", "quadrupole_coupling_size_MHz": 10.3, "highest_NQR_line_MHz": 3.09}, "As": {"Vzz_1e21_V_per_m2": 1.87, "asymmetry": 0.01, "Vzz_axis": "along c", "isotope": "75As", "quadrupole_coupling_size_MHz": 14.1, "highest_NQR_line_MHz": 7.04}, "O1": {"Vzz_1e21_V_per_m2": 0.8, "asymmetry": 0.01, "isotope": "17O", "quadrupole_coupling_size_MHz": 0.494, "highest_NQR_line_MHz": 0.148}, "O2": {"Vzz_1e21_V_per_m2": 13.9, "asymmetry": 0.32, "isotope": "17O", "quadrupole_coupling_size_MHz": 8.59, "highest_NQR_line_MHz": 2.53}}}, "structure": {"origin_choice": 2, "cell": {"a": 6.323, "c": 4.154}, "sites": [["Mo", "2c", 0.25, 0.25, 0.3233], ["As", "2a", 0.25, 0.75, 0], ["O", "2c", 0.25, 0.25, 0.7298], ["O", "8g", 0.0466, 0.6666, 0.7711]], "relaxed_in": "r²SCAN+U+rVV10 (U = 2.7 eV on Mo)", "starting_structure": "a guess, made by putting other elements into another crystal's structure, and relaxing or resizing it with learned potentials"}, "ground_state": {"method": "r²SCAN+U+rVV10", "program": "dft", "energy_above_hull_meV_per_atom": 0, "magnetic_order": "antiferromagnetic"}, "notes_on_the_results": {"notes": ["By Löwdin's projections, As's p orbital along the axis of Vzz holds 0.65 electrons, and the two across it 0.65 each on average. These counts move charge from anions to cations, so they compare only between sites with like neighbours, and to about 0.03 electron. In our tests an imbalance of under 0.2 electron followed the gradient poorly.", "The remaining notes are on the crystal's structure and ground state.", "Learned potentials relaxed some other structures of this formula and put them higher, and DFT didn't calculate them, so one may still be lower.", "The electrons with a U may settle in several states, and this is the lowest that a search found in this cell.", "The gap in r²SCAN+U+rVV10 may be too narrow, but a U on Mo or W can also open a gap in a crystal that is really a metal."]}, "run_times": {"this_property": ["r²SCAN+U+rVV10 single point with electric field gradients (28 atoms, 108 k-points, spin-polarised): 26 s on 16 vCPUs (AMD EPYC).", "r²SCAN+U+rVV10 single point (28 atoms, 108 k-points, spin-polarised): 35 s on 16 vCPUs (AMD EPYC).", "Together these used 16 vCPU-minutes."]}}